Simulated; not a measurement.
{"formula": "Cs2CaMgAs2", "space_group": "Ibam", "property": "spin–orbit splittings at the band edges", "method": {"name": "r²SCAN with spin–orbit coupling", "program": "dft", "known_error": "In our tests on 11 semiconductors with no atom heavier than tellurium, r²SCAN's split-off energies were typically 5% under the measured ones (in Carrier and Wei, arXiv:cond-mat/0403409), while its gaps are usually too narrow, and its spin splittings have had only one test against measurement (Sakano et al., arXiv:1205.3005)."}, "notes": ["The bands, and so the gap, were made self-consistent with spin–orbit coupling, with no atom moved.", "The crystal has an inversion, which with time reversal keeps every level twofold, so no band's spins are split.", "Coordinates of k are in the reciprocal axes of the conventional cell.", "The remaining notes are on the crystal's structure and ground state.", "The gap in r²SCAN+rVV10 is typically 20 to 30% too narrow, by our tests."], "values": {"r²SCAN_gap_without_the_coupling_eV": 1.7, "r²SCAN_gap_with_the_coupling_eV": 1.68, "valence_top_at": "near k = (0.47, 0.01, 0.17)", "conduction_bottom_at": "Γ", "valence_spin_splitting_meV": 0, "valence_spin_splitting_coefficient_α_eV_Å": 0, "conduction_spin_splitting_meV": 0, "conduction_spin_splitting_coefficient_α_eV_Å": 0}, "structure": {"cell": {"a": 6.944, "b": 16.52, "c": 6.935}, "sites": [["Cs", "8j", 0.2393, 0.3165, 0], ["Ca", "4a", 0, 0, 0.25], ["Mg", "4b", 0.5, 0, 0.25], ["As", "8j", 0.2305, 0.5862, 0]], "relaxed_in": "r²SCAN+rVV10", "starting_structure": "a calculated one from the Alexandria database"}, "ground_state": {"method": "r²SCAN+rVV10", "program": "dft", "energy_above_hull_meV_per_atom": 11, "magnetic_order": "none"}, "notes_on_the_results": {"notes": ["Without the coupling, neither edge is a threefold level that lies clear of the other bands, so no split-off energy is given."]}, "run_times": {"this_property": ["r²SCAN single point, 2 runs (12 atoms): 15 s (32 k-points) and 33 s (120 k-points) on 4 vCPUs (Intel Xeon).", "r²SCAN single point with band energies (12 atoms, 32 k-points, bands at 61 k-points): 13 s on 16 vCPUs (Intel Xeon).", "r²SCAN single point with band energies, 2 runs (12 atoms, 32 k-points): 19 s (bands at 14 k-points) and 23 s (bands at 15 k-points) on 4 vCPUs (Intel Xeon).", "r²SCAN+SOC single point with band energies (12 atoms, 32 k-points, with a search for the band edges over many further k-points): 16 s on 16 vCPUs (Intel Xeon).", "Together these used 14 vCPU-minutes."]}}